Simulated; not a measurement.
{"formula": "Mg3Bi2", "space_group": "P-3m1", "property": "point defect", "of": {"defect": "Li on Mg's site", "site": ["Mg", "1a", 0, 0, 0]}, "method": {"name": "DD-RSH-CAM supercell at one k-point, with the atoms held where r²SCAN+rVV10 left them after a search in PBEsol, and corrected for its size", "program": "VASP 6.6.1, with our DFT code for the band gap and the permittivities, and pydefect 0.10.1 for the correction", "known_error": "Four deep acceptors' levels were 0.4 to 1.2 eV deeper than measured."}, "notes": ["Those differ slightly, which adds to the error of any difference between the runs, and can by itself fail a check.", "VASP then ran DD-RSH-CAM on two of the defect's structures and on the perfect cell, with the atoms held. Those are the states that were stable in r²SCAN or might become so, and the hybrid hasn't tested any other charge. The valence-band top is the perfect cell's highest level, moved by r²SCAN's step from its k-point to the true top, and the gap of 0.2 eV is DD-RSH-CAM's by our DFT code. Spin–orbit coupling is left out, and may narrow that gap by up to about 1 eV. DD-RSH-CAM's share of exact exchange falls from 100% at short range to 7% at long range, which is the inverse of the crystal's electronic permittivity, and is half way between at 0.4 Å.", "Only the nearest neighbours are listed, so longer bonds may be left out.", "A shallow level's depth isn't the hybrid's own, since the model takes its mass and permittivity from the study in r²SCAN.", "The remaining notes are on the crystal's structure and ground state.", "Without spin–orbit coupling, the gap in r²SCAN+rVV10 of a compound of Pb, Bi or Po can be far wider than the real one, as it is in PbTe and Bi₂Te₃.", "With spin–orbit coupling a gap in r²SCAN+rVV10 is usually too narrow, so it needn't be nearer the real one than the gap without."], "caution": "Some of these results are doubtful; see the notes after them.", "values": {"host_band_gap_eV": 0.18, "stable_charges": [0, -1], "transition_levels": [{"charges": "0/-1", "above_valence_band_eV": 0.0, "below_conduction_band_eV": 0.18, "kind": "shallow acceptor"}]}, "structure": {"cell": {"a": 4.647, "c": 7.373}, "sites": [["Mg", "1a", 0, 0, 0], ["Mg", "2d", "1/3", "2/3", 0.3711], ["Bi", "2d", "1/3", "2/3", 0.7773]], "relaxed_in": "r²SCAN+rVV10", "starting_structure": "a calculated one from the Materials Project"}, "ground_state": {"method": "r²SCAN+rVV10", "program": "our DFT code", "energy_above_hull_meV_per_atom": 0, "magnetic_order": "none"}, "notes_on_the_results": {"notes": ["Charges from +1 to −1 were calculated, in a supercell of 50 atoms whose images lie 10.9 Å apart. There, at one mean-value k-point, away from Γ, VASP relaxed nine defect structures with PBEsol, and then, with r²SCAN+rVV10, the best at each charge that the defect held. A relaxation stops, often at its first step in the second functional, once it is predicted to gain under 4 meV more in the first or 8 meV in the second, and that gain is counted. One that runs out of steps may have up to 50 meV left. The size correction (after Kumagai and Oba) uses a static permittivity of 27 to 31 by axis, from our DFT code's perturbation theory with r²SCAN. That functional gives this crystal a direct gap of only 0.47 eV, so the permittivity is a rough one, from a coarse k-mesh that avoids the points of high symmetry. Of two sites it is on the one that is lowest at a charge of −1, by 0.16 eV in PBEsol. Its other charges were started only there, and on another site its levels may differ.", "As the Fermi level rises through the gap, the defect's charge goes from 0 to −1. (0/−1) is shallow: no deeper state of its hole was found, and a hydrogen-like model with a calculated band mass of 0.2 free-electron masses binds it by under 0.01 eV. No positive state was found to be stable in the gap.", "Counting from the valence-band top, the study from r²SCAN+rVV10's energies, in HSE06's gap of 0.2 eV, has (0/−1) shallow, under 0.01 eV from the valence-band top by a hydrogen-like model.", "At a charge of −1, it has 6 Bi at 3.15 to 3.19 Å and 6 Mg at 3.78 to 3.82 Å, where Mg had 6 Bi at 3.15 Å and 6 Mg at 3.83 Å.", "In DD-RSH-CAM some of the charge is in a band at a charge of 0, so that state is left out.", "These further numbers aren't settled. A state at a charge of 0 isn't counted, since some of the charge is in a band. If it is counted, then by DD-RSH-CAM's own states, at 0 and −1, (0/−1) lies 0.04 eV inside the valence band. The energy of so spread a hole depends on the cell. At its one k-point, the perfect crystal's highest filled level lies 0.24 eV below the valence-band top, and the hole gains up to 0.12 eV by exchange with itself.", "The remaining notes are on the crystal's structure and ground state.", "Spin–orbit coupling takes the ground state's density of states at the Fermi level from 0.00 to 0.03 per eV per atom."]}, "run_times": {"this_property": ["Our DFT code, r²SCAN DFPT permittivity and Born charges with their ground state (5 atoms, 320 k-points, further k-points of its own for the field's response): 42 s on 16 vCPUs (AMD EPYC).", "Our DFT code, RPA@r²SCAN dielectric matrix at one q-point with its ground state (5 atoms, 9 k-points, 1,238 empty bands, 150 eV screening cutoff): 15 s on 16 vCPUs (Intel Xeon).", "Our DFT code, DD-RSH-CAM single point (5 atoms, 144 k-points): 26 s on 16 vCPUs (Intel Xeon).", "Our DFT code, DD-RSH-CAM's screened stand-in single point with band energies, 2 runs (5 atoms, 144 k-points): 35 s (bands at 2 k-points) and 94 s (bands at 4 k-points) on 16 vCPUs (Intel Xeon).", "Our DFT code, r²SCAN single point, 2 runs (5 atoms): 4 s (75 k-points) and 11 s (320 k-points) on 4 vCPUs (Intel Xeon).", "Our DFT code, r²SCAN single point with band energies, 4 runs (5 atoms, 240 k-points): from 4 s (bands at 4 k-points) to 10 s (bands at 118 k-points) on 4 vCPUs, summing to 24 s.", "Our DFT code, HSE06 single point with band energies, 4 runs (5 atoms, 144 k-points): from 16 s (bands at 2 k-points) to 49 s (bands at 4 k-points) on 16 vCPUs, summing to 2.3 min.", "Our DFT code, r²SCAN single point with band energies (5 atoms, 196 k-points, bands at 4 k-points): 6 s on 4 vCPUs (Intel Xeon).", "Our DFT code, r²SCAN DFPT permittivity and Born charges with their ground state (5 atoms, 75 k-points): 2.3 min on 4 vCPUs (Intel Xeon).", "Our DFT code, r²SCAN DFPT Γ-point phonons with their ground state (5 atoms, 75 k-points): 4.1 min on 4 vCPUs (Intel Xeon).", "pydefect, finite-size charge corrections, 9 runs: 2 to 3 s each on 4 vCPUs (AMD EPYC), summing to 19 s.", "Its runs, timed or not, include those on the perfect crystal, and the semilocal search for the defect's structures."]}}